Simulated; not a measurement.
{"formula": "Sr3CaMn3TiO12", "space_group": "Pma2", "property": "band gap and magnetic moments under pressure", "method": {"name": "r²SCAN+U (U = 1.7 eV on Mn and 1.4 eV on Ti), from cells of slightly less and more volume with the shape and atoms relaxed, at 0 K", "program": "dft", "known_error": "In our tests of r²SCAN on nine mostly stiff crystals without moments, the gap's dE/d ln V was on average 1.0 eV from the measured one and its dE/dP 7 meV per GPa, though a soft crystal's error per GPa can be many times that, and those tests say nothing of a magnet's slopes."}, "notes": ["The remaining notes are on the crystal's structure and ground state.", "In our tests on oxides, the gap in r²SCAN with a U missed measured ones by 0.5 eV on average, and was about as often too wide as too narrow.", "r²SCAN+U can choose the wrong magnetic order, or give one to a crystal that really has none."], "caution": "Some of these results are doubtful; see the notes after them.", "values": {"gap_slope_with_pressure_meV_per_GPa": 24.8, "gap_slope_with_log_volume_eV": -4.64, "least_direct_gap_slope_with_log_volume_eV": null, "log_moment_slope_with_log_volume": 0.48, "hydrostatic_bulk_modulus_GPa": 187}, "structure": {"cell": {"a": 7.605, "b": 7.594, "c": 7.659}, "sites": [["Sr", "2c", 0.25, 0.2474, 0.0007], ["Sr", "2c", 0.25, 0.2471, 0.4941], ["Sr", "2c", 0.25, 0.7518, 0], ["Ca", "2c", 0.25, 0.7543, 0.492], ["Mn", "2a", 0, 0, 0.2487], ["Mn", "2a", 0, 0, 0.7451], ["Mn", "2b", 0, 0.5, 0.2482], ["Ti", "2b", 0, 0.5, 0.7441], ["O", "2a", 0, 0, 0.4965], ["O", "2a", 0, 0, 0.9983], ["O", "2b", 0, 0.5, 0.0017], ["O", "2b", 0, 0.5, 0.4925], ["O", "2c", 0.25, 0.53, 0.7406], ["O", "2c", 0.25, 0.478, 0.2476], ["O", "2c", 0.25, 0.9642, 0.7392], ["O", "2c", 0.25, 1.0204, 0.2483], ["O", "4d", -0.0285, 0.7549, 0.7475], ["O", "4d", 0.0257, 0.7507, 0.254]], "relaxed_in": "r²SCAN+U (U = 1.7 eV on Mn and 1.4 eV on Ti)", "starting_structure": "a calculated one from the Materials Project"}, "ground_state": {"method": "r²SCAN+U", "program": "dft", "energy_above_hull_meV_per_atom": 35, "band_gap_eV": 0.87, "magnetic_order": "antiferromagnetic"}, "notes_on_the_results": {"notes": ["With 2% less and more volume (steps of 0.02 in ln V), and the shape and atoms relaxed, in the same magnetic order, the pressure changes by +3.92 and −3.57 GPa, which is a bulk modulus of 187 GPa. Each 1% of volume changes a by 0.34%, b by 0.34% and c by 0.32%.", "The r²SCAN+U gap changes by +94 meV when squeezed and by −92 meV when stretched, so dE/d ln V is −4.64 eV and dE/dP is 24.8 meV per GPa.", "The least direct gap is given no slope, since the cell folds the bands of a smaller one.", "The integral of the spin density's size, which is 0.47 μB per atom, changes by −0.92% when squeezed and by +0.99% when stretched, so d ln m/d ln V is 0.48.", "Its elastic constants didn't settle whether the structure is mechanically stable, and these results are for it with its symmetry kept."]}, "run_times": {"this_property": ["r²SCAN+U relaxation in a fixed cell, 6 runs (40 atoms, 96 k-points, spin-polarised): from 2.1 min to 5.3 min (both of those: 5 steps) on 16 vCPUs, summing to 26 min.", "r²SCAN+U single point with band energies, 3 runs (40 atoms, 96 k-points, bands at 56 k-points, spin-polarised): 3.0 to 4.3 min each on 16 vCPUs (Intel Xeon), summing to 10 min.", "Together these used 9.7 vCPU-hours."]}}